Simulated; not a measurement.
{"formula": "Ba5In2Bi5", "space_group": "C2/m", "property": "vacancy", "of": {"defect": "Ba vacancy", "charge": 0}, "method": {"name": "r²SCAN+rVV10 supercell, relaxed in a fixed cell", "program": "dft", "known_error": "In 25 pure metals the vacancy's energy was 0.3 eV from the measured one on average and up to 1.1 eV off; no alloy or metallic compound was checked, and of magnetic compounds only two oxides, whose O vacancies were 0.3 and 0.9 eV too high."}, "notes": ["An element's sites are numbered in the order in which the structure lists them.", "The values leave out spin–orbit coupling."], "values": {"formation_energy_with_its_atom_put_in_its_element_eV": null, "element_as": null, "change_of_net_moment_muB": null}, "structure": {"cell": {"a": 17.748, "b": 4.96, "c": 13.604, "beta": 128.53}, "sites": [["Ba", "2a", 0, 0, 0], ["Ba", "4i", 0.3141, 0, 0.4072], ["Ba", "4i", 0.3776, 0, 0.1824], ["In", "4i", 0.4105, 0, 0.7789], ["Bi", "2c", 0, 0, 0.5], ["Bi", "4i", 0.0831, 0, 0.3429], ["Bi", "4i", 0.2909, 0, 0.8603]], "relaxed_in": "r²SCAN+rVV10", "starting_structure": "a calculated one from the Alexandria database"}, "ground_state": {"method": "r²SCAN+rVV10", "program": "dft", "energy_above_hull_meV_per_atom": 90, "magnetic_order": "none"}, "notes_on_the_results": {"notes": ["Its energy isn't settled. It moves atoms over 5.5 Å away by up to 0.6 Å, so the whole supercell is changing its structure. In a supercell of 48 atoms that repeats every 9.9 Å, the calculation gave 1.97 eV for the vacancy on Ba1, against bcc Ba (space group Im-3m). A lone vacancy's energy in this crystal may be very different, so nothing here counts as a value. A learned potential (PET-OMat) gave DFT its first guess.", "The remaining notes are on the crystal's structure and ground state.", "Spin–orbit coupling takes the ground state's density of states at the Fermi level from 0.31 to 0.39 per eV per atom."]}, "run_times": {"this_property": ["The learned potential PET-OMat, relaxations of a supercell with a vacancy (47 atoms, 3 defect positions): 2.1 min on 16 vCPUs (AMD EPYC).", "r²SCAN+rVV10 relaxation in a fixed cell, 10 runs (12 k-points): from 9.1 min (47 atoms, 7 steps) to 56 min (47 atoms, 24 steps) on 16 vCPUs, summing to 3.2 h.", "r²SCAN+rVV10 single point, 5 runs: from 33 s (12 atoms, 320 k-points) to 32 min (47 atoms, 80 k-points) on 16 vCPUs (Intel Xeon), summing to 37 min.", "r²SCAN+rVV10 single point (12 atoms, 48 k-points): 52 s on 4 vCPUs (Intel Xeon).", "Together these used 62 vCPU-hours.", "Its runs, timed or not, include those on the perfect crystal, but not any shared ones behind its element's energy."]}}